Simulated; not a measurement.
{"formula": "CuInSe2", "space_group": "I-42d", "property": "point defect", "of": {"defect": "Se vacancy"}, "method": {"name": "r²SCAN supercell at one k-point, searched from several starting structures in PBEsol, corrected for its size, and set against HSE06's band edges, with the energies of the states that are stable or nearly so from a larger supercell of 128 atoms", "program": "VASP 6.6.1, with our DFT code for the band edges and the permittivity, and pydefect 0.10.1 for the correction", "known_error": "Seven anion vacancies' levels were 0.6 eV from measured ones on average; formation energies were 0.5 eV off for Schottky and Frenkel pairs, nearly all in halides, and a like calculation of neutral oxygen vacancies was 0.8 eV off; those tests had no larger supercell and no host whose gap r²SCAN closes."}, "notes": ["Charges from +2 to −2 were calculated, in a supercell of 48 atoms whose images lie 10.9 Å apart. There, at one mean-value k-point, away from Γ, VASP relaxed 13 defect structures with PBEsol, and then, with r²SCAN, the best at each charge that the defect held. A relaxation stops, often at its first step in the second functional, once it is predicted to gain under 4 meV more in the first or 8 meV in the second, and that gain is counted. One that runs out of steps may have up to 50 meV left. The size correction (after Kumagai and Oba) uses a static permittivity of 14.3 to 14.7 by axis, from our DFT code's perturbation theory with r²SCAN. That functional gives this crystal next to no gap, so the permittivity is a rough one, from a coarse k-mesh that avoids the points of high symmetry.", "The remaining notes are on the crystal's structure and ground state.", "r²SCAN puts Cu's and Ag's filled d levels too high, so such a compound's gap is typically 0.6 to 1.1 eV too narrow, and can close."], "caution": "Some of these results are doubtful; see the notes after them.", "structure": {"cell": {"a": 5.803, "c": 11.67}, "sites": [["Cu", "4a", 0, 0, 0], ["In", "4b", 0, 0, 0.5], ["Se", "8d", 0.2205, 0.25, 0.125]], "relaxed_in": "r²SCAN", "starting_structure": "a measured one from the Crystallography Open Database"}, "values": {"host_band_gap_eV": 0.76, "stable_charges": [0], "transition_levels": [], "formation_energy_with_fermi_level_at_valence_band_top_eV": {"+2": 1.41, "0": 1.35, "-1": 2.64}, "formation_energy_with_fermi_level_in_mid_gap_eV": 1.35, "growth_for_these_energies": {"favours_the_defect": "most", "chemical_potentials_from_elements_at_0_K_eV": {"Se": -0.87}, "in_equilibrium_with": ["elemental Cu", "solid InSe from the Materials Project"]}, "opposite_growth": {"chemical_potentials_from_elements_at_0_K_eV": {"Se": 0.0}, "in_equilibrium_with": ["elemental Se"], "adds_to_formation_energy_eV": 0.87}}, "ground_state": {"method": "r²SCAN", "program": "our DFT code", "energy_above_hull_meV_per_atom": 0, "magnetic_order": "none"}, "notes_on_the_results": {"notes": ["Aligned by the mean electrostatic potential, HSE06's valence-band top lies 0.56 eV below r²SCAN's, and its conduction-band bottom 0.15 eV above r²SCAN's, whose gap is 0.04 eV with the supercell's settings. Since its bands meet or nearly do, r²SCAN's edges needn't be the same states as HSE06's, so whatever rests on them is rough. Unless it is said below, a deep level stays put while those edges move, so its depth changes by that edge's shift.", "With r²SCAN, VASP also relaxed the states that are stable or nearly so in a larger supercell, of 128 atoms whose images lie 16.4 Å apart, and corrected them likewise. That changed their energies by +0.02 eV at +2, −0.02 eV at +1 and −0.06 eV at 0. The results include those changes, while the structures and any other state's energy are the first cell's. Counting from the valence-band top, the first cell alone gave (+2/0) unsettled at 0.01 eV.", "The defect is neutral at every Fermi level, with no level in the gap. No positive state was found to be stable in the gap (though the crossing (+2/0) lies only 0.03 eV inside the valence band).", "At a charge of 0, its 2 nearest Cu (at first 2.42 Å away) move about 0.6 Å outwards, and its 2 nearest In (at first 2.62 Å away) move about 0.5 Å inwards.", "At a charge of +2 it or the atoms near it can rearrange, but the best such structure that was found misses being stable by 0.06 eV where it comes nearest: its 2 nearest Cu (at first 2.42 Å away) move about 0.65 Å outwards, and its 2 nearest In (at first 2.62 Å away) move about 0.75 Å outwards.", "Not every starting structure settled in the search for a distortion that traps an electron at a charge of +2, so a lower state at a charge of +1 may have been missed.", "These further numbers aren't settled. At a charge of +1 the search for a trapped electron found one that is bound by 0.14 eV, but its level reached the gap's other edge, where this method can't follow it. The distortion that traps the electron costs 0.44 eV, so that its light would peak at 0.18 eV.", "With the Fermi level at the valence-band top, the formation energy is 3.98 eV at a charge of −2. By these runs that charge is never stable, and in a larger cell the defect may not keep it."]}, "run_times": {"this_property": ["Our DFT code, r²SCAN single point (8 atoms, 75 k-points): 8 s on 4 vCPUs (AMD EPYC).", "Our DFT code, HSE06 single point with band energies, 2 runs (8 atoms, 75 k-points): 48 s (bands at 1 k-point) and 62 s (bands at 3 k-points) on 16 vCPUs (AMD EPYC).", "Our DFT code, HSE06 single point (8 atoms, 75 k-points): 34 s on 16 vCPUs (AMD EPYC).", "Our DFT code, r²SCAN single point with band energies (8 atoms, 5×5×5 k-mesh, bands at 4 k-points): 9 s on 4 vCPUs (AMD EPYC).", "Our DFT code, r²SCAN DFPT permittivity and Born charges with their ground state (8 atoms, 75 k-points): 13 min on 4 vCPUs (AMD EPYC).", "Our DFT code, r²SCAN DFPT Γ-point phonons with their ground state (8 atoms, 75 k-points): 11 min on 16 vCPUs (AMD EPYC).", "pydefect, finite-size charge corrections, 22 runs: 2 to 4 s each on 4 vCPUs, summing to 51 s.", "Its runs, timed or not, include those on the perfect crystal, and any on an element, but not those behind its hull of competing phases."]}}